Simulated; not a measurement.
{"formula": "RbSb2", "space_group": "C2/m", "property": "lattice thermal conductivity", "of": {"temperature_K": 300}, "method": {"name": "the phonons' Boltzmann equation with three-phonon, four-phonon and isotope scattering, and wave-like tunnelling between branches, on forces from r²SCAN+rVV10", "program": "The DFT code, phono3py 4.13 and FourPhonon 1.3, with our own scripts for the force constants", "known_error": "In our test of r²SCAN near 300 K on 44 crystals that are bonded in three dimensions, it lay typically 13% above single crystals' measured values and 50% above polycrystals', and one in ten was off by a factor of 2."}, "notes": ["The conductivity is a mean over directions, for the perfect lattice as it is at 0 K, whether or not that survives to this temperature.", "The force constants were fitted to the forces in 244 randomly displaced supercells, with Born charges found by perturbation theory with r²SCAN.", "The strongest bonds set the cubic forces' share, which says little of a loosely held atom.", "The carriers' medians are weighted by the heat that each mode carries, and that of the free path needn't be the product of the other two. These medians follow whichever modes still carry the heat, so more scattering can raise them.", "The carriers' speed along a direction is only its part that way, and the figures that name no direction are of the mean.", "Branches are counted from the lowest at each wavevector.", "The phonons' mesh has 1,710 wavevectors, and a listed mode's share of the heat is that of all its equivalent wavevectors together. The modes nearest Γ also stand for the longer waves that the mesh misses, so their shares, and those of the lowest frequencies, depend on the mesh. The four-phonon rates are sampled at random, so the lifetime and share of a mode that is scattered mostly that way can be far off.", "Tunnelling between branches is in the conductivity, and is left out of the shares of the heat and of the medians.", "An element's sites are numbered in the order in which the structure lists them.", "Wavevectors q are in the reciprocal axes of the conventional cell.", "The values leave out spin–orbit coupling.", "The remaining notes are on the crystal's structure and ground state.", "Without spin–orbit coupling, a narrow gap in r²SCAN+rVV10 of a compound of Sb, Te, Hg or Tl can be too wide as well as too narrow."], "values": {"conductivity_W_per_m_K": 0.86, "conductivity_by_axis_W_per_m_K": {"a": 0.57, "b": 1.4, "c": 0.61}, "principal_conductivities_W_per_m_K": [0.54, 0.62, 1.4], "isotopically_pure_conductivity_W_per_m_K": 0.86, "conductivity_in_100_nm_grains_W_per_m_K": 0.71, "conductivity_by_axis_within_one_100_nm_grain_W_per_m_K": {"a": 0.47, "b": 1.1, "c": 0.53}, "frequency_below_which_heat_is_carried_in_100_nm_grains_cm-1": {"50%": 36, "90%": 81}, "percent_of_heat_by_the_lowest_three_branches_in_100_nm_grains": 56, "lattice_thermal_diffusivity_mm2_per_s": 0.85, "isochoric_heat_capacity_MJ_per_m3_K": 1.01, "heat_carriers": {"median_free_path_nm": 7.9, "median_speed_km_per_s": 1.2, "median_lifetime_ps": 6.2, "percent_of_heat_capacity_that_carries_half_the_heat": 3.0}, "heat_carriers_along_the_best_direction": {"median_speed_km_per_s": 1.0, "median_lifetime_ps": 5.8, "percent_of_heat_capacity_that_carries_half_the_heat": 2.4}, "heat_carriers_along_the_worst_direction": {"median_speed_km_per_s": 0.87, "median_lifetime_ps": 7.7, "percent_of_heat_capacity_that_carries_half_the_heat": 0.95}, "frequency_below_which_heat_is_carried_cm-1": {"50%": 30, "90%": 74}, "percent_of_heat_by_frequency_cm-1": {"0 to 20": 32, "20 to 40": 32, "40 to 60": 20, "60 to 80": 9, "80 to 100": 2, "100 to 120": 0, "120 to 140": 0, "140 to 160": 0, "160 to 180": 6, "over 180": 1}, "percent_of_heat_by_branch": {"1": 17, "2": 22, "3": 24, "4": 7, "5": 5, "6": 3, "7 to 18": 22}, "modes_that_carry_the_most_heat": [{"branch": 3, "at": "q = (0, 1/19, 0)", "equivalent_wavevectors": 2, "frequency_cm-1": 14, "speed_km_per_s": 3.2, "lifetime_ps": 140, "percent_of_heat": 6.4}, {"branch": 2, "at": "q = (1/5, 1/19, 0)", "equivalent_wavevectors": 4, "frequency_cm-1": 12, "speed_km_per_s": 1.8, "lifetime_ps": 48, "percent_of_heat": 1.3}, {"branch": 3, "at": "q = (1/5, 0, 0)", "equivalent_wavevectors": 2, "frequency_cm-1": 13, "speed_km_per_s": 2.6, "lifetime_ps": 36, "percent_of_heat": 1.3}, {"branch": 3, "at": "q = (0, 1/19, 1/9)", "equivalent_wavevectors": 4, "frequency_cm-1": 17, "speed_km_per_s": 2.9, "lifetime_ps": 18, "percent_of_heat": 1.2}, {"branch": 3, "at": "q = (1/5, 1/19, 0)", "equivalent_wavevectors": 4, "frequency_cm-1": 17, "speed_km_per_s": 2.7, "lifetime_ps": 19, "percent_of_heat": 1.1}, {"branch": 2, "at": "q = (1/5, 1/19, −1/9)", "equivalent_wavevectors": 4, "frequency_cm-1": 13, "speed_km_per_s": 1.7, "lifetime_ps": 45, "percent_of_heat": 1.1}, {"branch": 2, "at": "q = (0, 1/19, 1/9)", "equivalent_wavevectors": 4, "frequency_cm-1": 10, "speed_km_per_s": 1.6, "lifetime_ps": 42, "percent_of_heat": 0.9}, {"branch": 3, "at": "q = (0, 2/19, 0)", "equivalent_wavevectors": 2, "frequency_cm-1": 27, "speed_km_per_s": 2.8, "lifetime_ps": 34, "percent_of_heat": 0.9}], "heat_capacity_weighted_anharmonic_linewidth_percent_of_frequency": 2.6, "cubic_forces_at_classical_thermal_displacements_percent_of_harmonic": 21, "four_phonon_percent_of_heat_carrying_phonons_scattering": 20, "tunnelling_percent_of_conductivity": 7}, "structure": {"cell": {"a": 13.911, "b": 4.166, "c": 8.592, "beta": 105.25}, "sites": [["Rb", "4i", 0.1637, 0, 0.1993], ["Sb", "4i", 0.0968, 0, 0.6093], ["Sb", "4i", 0.4331, 0, 0.1847]], "relaxed_in": "r²SCAN+rVV10", "starting_structure": "a calculated one from the Materials Project"}, "ground_state": {"method": "r²SCAN+rVV10", "program": "dft", "energy_above_hull_meV_per_atom": 0, "magnetic_order": "none"}, "notes_on_the_results": {"notes": ["The direction of the lowest principal value lies 19° from the normal to b and c.", "The conductivity would be 35% higher without four-phonon scattering, and 3% lower in the relaxation-time approximation.", "Our own correction for the longest sound waves, which phono3py's mesh samples poorly, gives 8% of the conductivity.", "The grains' walls are taken to scatter every phonon. The conductivity in grains includes 0.06 W/(m K) of tunnelling, which was calculated again with the walls' scattering added to the modes' widths. The values by axis within one grain include tunnelling.", "Tunnelling isn't calculated again for the mean values without four-phonon scattering and with one isotope of each element, but is held at 0.06 W/(m K).", "By the fitted force constants, the lowest optical mode at Γ is 34 cm⁻¹, moving the atoms mostly along a, with 73% of its kinetic energy on Sb (55% on Sb2 and 18% on Sb1) and 27% on Rb; and the lowest mode of the waves that double the cell, at the zone-boundary point q = (1, 0, 0), is 19 cm⁻¹, moving the atoms mostly along c, with 82% of its kinetic energy on Sb (43% on Sb2 and 39% on Sb1) and 18% on Rb. Under 40 cm⁻¹ the fit can be off by tens of cm⁻¹, and can hide a weak instability. A mode can be low because its atoms are heavy, so these shares needn't show which atom is held most loosely.", "A separate calculation of its harmonic spectrum, by frozen waves, found no imaginary mode at its own wavevectors."]}, "run_times": {"this_property": ["Drawing of randomly displaced supercells: 2 s on 4 vCPUs (AMD EPYC).", "r²SCAN+rVV10 single point, 146 runs: from 6 s (24 atoms, 8 k-points) to 18 s (30 atoms, 24 k-points) on 16 vCPUs (AMD EPYC), summing to 22 min.", "r²SCAN+rVV10 single point, 102 runs: from 12 s (18 atoms, 2×2×2 k-mesh) to 24 s (30 atoms, 4 k-points) on 4 vCPUs (AMD EPYC), summing to 29 min.", "r²SCAN DFPT permittivity and Born charges with their ground state (6 atoms, 120 k-points, 605-point k-mesh for the density and further k-points of its own for the field's response): 53 s on 16 vCPUs (AMD EPYC).", "phono3py and FourPhonon, phonon Boltzmann transport with three-phonon scattering and randomly sampled four-phonon processes, after a fit of force constants to given forces (6 atoms, 1,710 three-phonon q-points): 5.3 min on 16 vCPUs (AMD EPYC).", "Together these used 9.4 vCPU-hours."]}}